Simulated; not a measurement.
{"formula": "BaAu2Sn2", "space_group": "I4/mmm", "property": "relaxed structure and formation energy", "method": {"name": "r²SCAN", "program": "dft", "known_error": "On alloys and other crystals with few anions or none in our tests, it missed measured formation enthalpies by 0.05 eV per atom and volumes by 1.5% on average. Its competing phases and elements may have used any of our builds. Put on one zero, their energies agreed within 0.13 meV per atom in nine of ten, but about one magnetic run in fifty ended in another state."}, "notes": ["A learned potential took the relaxation's first steps, and DFT finished it. No distortion of lower symmetry was looked for, except any that an order of spins or orbitals brings, so the crystal may be unstable against one.", "The values with spin–orbit coupling rest on a further run, with no atom moved. All the others leave it out.", "The hull is built from a list of measured and predicted phases of these elements, in the same method. Most of those were relaxed by a learned potential and then loosely by DFT, which in a few left the potential's cell as it was.", "In our tests the cohesive energies of 22 transition metals missed by 0.4 eV per atom on average, and a compound carries its elements' errors in proportion.", "The states at the Fermi level are averaged over about 0.1 eV.", "The formation energy is relative to bcc Ba, fcc Au and grey Sn.", "r²SCAN puts grey tin, the reference for Sn, about 0.1 eV per atom too far below white tin, the metal (against the real difference in Mehl et al., arXiv:2010.07168). So a metal's formation energy can be about 0.1 eV too high for each Sn atom, as our fit to measured intermetallics also finds, with a wide scatter. That changes its energy above the hull only where elemental Sn is a competing phase."], "values": {"formation_energy_eV_per_atom": -0.595, "energy_above_hull_meV_per_atom": 46, "cohesive_energy_eV_per_atom": 3.68, "band_gap_eV": 0.0, "states_at_fermi_level_per_eV_per_atom": 0.41, "unenhanced_sommerfeld_coefficient_mJ_per_K2_per_mol_of_atoms": 0.97, "density_g_per_cm3": 9.63, "volume_Å3_per_atom": 26.5, "magnetic_order": "none", "formation_energy_with_spin_orbit_eV_per_atom": -0.604, "band_gap_with_spin_orbit_eV": 0.0, "states_at_fermi_level_with_spin_orbit_per_eV_per_atom": 0.42, "dimensions_of_bonding": 3, "is_polar": false, "nearest_neighbours_Å": {"Au–Au": 2.79, "Au–Sn": 2.83, "Ba–Au": 3.64}, "neighbours": {"Ba": "8 Au at 3.64 Å and 8 Sn at 3.78 Å", "Au": "1 Au at 2.79 Å, 4 Sn at 2.83 Å and 4 Ba at 3.64 Å", "Sn": "4 Au at 2.83 Å, 4 Sn at 3.36 Å and 4 Ba at 3.78 Å [distorted cuboctahedron]"}, "lowest_mixture_of_other_formulas": [{"formula": "Ba2Au3Sn5", "space_group": "Ibam", "share_of_atoms": 0.5, "formation_energy_eV_per_atom": -0.599, "structure_is_from": "Alexandria"}, {"formula": "Ba2Au5Sn3", "space_group": "Ibam", "share_of_atoms": 0.5, "formation_energy_eV_per_atom": -0.607, "structure_is_from": "Alexandria"}], "energy_above_that_mixture_meV_per_atom": 8}, "measured": ["Measured on BaSn2Au2 (P4/nmm): volume 25.76 Å³/atom (273 K, diffraction)."], "structure": {"cell": {"a": 4.75, "c": 11.743}, "sites": [["Ba", "2a", 0, 0, 0], ["Au", "4e", 0, 0, 0.381], ["Sn", "4d", 0, 0.5, 0.25]], "relaxed_in": "r²SCAN", "before_relaxation": {"source": "a calculated one from the Open Quantum Materials Database", "space_group": "I4/mmm", "cell": {"a": 4.788, "c": 11.902}, "sites": [["Ba", "2a", 0, 0, 0], ["Au", "4e", 0, 0, 0.3818], ["Sn", "4d", 0, 0.5, 0.25]]}}, "notes_on_the_results": {"notes": ["The crystal lies 46 meV per atom above another structure of this formula, a measured one (COD 4338536) in space group P4/nmm. That structure has a formation energy of −0.641 eV per atom and 26.4 Å³ per atom, and is listed with 10 atoms in its primitive cell. On its own mesh of k-points, that structure's gap is zero in r²SCAN.", "No lower state came from starting with parallel spins."]}, "run_times": {"relaxation_and_ground_state": ["The learned potential PET-MAD, first guess at the structure, which DFT may not use (5 atoms): 11 s on 4 vCPUs (AMD EPYC).", "r²SCAN single point, 5 runs (5 atoms): from 10 s (75 k-points, spin-polarised) to 20 s (864 k-points) on 4 vCPUs (Intel Xeon), summing to 62 s.", "r²SCAN relaxation (5 atoms, 288 k-points, 5 steps): 20 s on 4 vCPUs (Intel Xeon).", "r²SCAN relaxation (5 atoms, 864 k-points, 5 steps): 16 s on 16 vCPUs (Intel Xeon).", "r²SCAN single point with band energies (5 atoms, 400 k-points, bands at 153 k-points): 16 s on 4 vCPUs (Intel Xeon).", "r²SCAN single point with density of states (5 atoms, 147 k-points, 1,176-point k-mesh for the density of states): 24 s on 4 vCPUs (Intel Xeon).", "r²SCAN+SOC single point with density of states (5 atoms, 147 k-points, 1,176-point k-mesh for the density of states): 14 s on 16 vCPUs (Intel Xeon).", "Together these used 17 vCPU-minutes."]}}